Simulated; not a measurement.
{"formula": "Ca7H12Cl2", "space_group": "P-6", "property": "electric field gradients and quadrupole couplings", "method": {"name": "r²SCAN", "program": "dft", "known_error": "In our tests on 74 crystals, 83 quadrupole couplings of various elements lay typically 10% from the measured ones, and within 25% four times in five, though small ones can be far off."}, "notes": ["The gradients are for atoms at rest. Vzz is the tensor's principal value of largest size. A coupling is the size of eQVzz/h, for the isotope's tabulated quadrupole moment Q (Stone, IAEA, INDC(NDS)-0833, 2021). A site's number counts its element's sites in the structure's order.", "Our tests had no ²H.", "The remaining notes are on the crystal's structure and ground state.", "The gap in r²SCAN is typically 20 to 30% too narrow, by our tests."], "caution": "Some of these results are doubtful; see the notes after them.", "values": {"sites": {"Ca1": {"Vzz_1e21_V_per_m2": 1.65, "asymmetry": 0.0, "isotope": "43Ca", "quadrupole_coupling_size_MHz": 1.62, "highest_NQR_line_MHz": 0.348}, "Ca2": {"Vzz_1e21_V_per_m2": -0.77, "asymmetry": 0.01, "isotope": "43Ca", "quadrupole_coupling_size_MHz": 0.758, "highest_NQR_line_MHz": 0.162}, "Ca3": {"Vzz_1e21_V_per_m2": 1.55, "asymmetry": 0.06, "isotope": "43Ca", "quadrupole_coupling_size_MHz": 1.53, "highest_NQR_line_MHz": 0.327}, "H1": {"Vzz_1e21_V_per_m2": 0.074, "asymmetry": 0.66, "isotope": "2H", "quadrupole_coupling_size_MHz": 0.0051, "highest_NQR_line_MHz": 0.0047}, "H2": {"Vzz_1e21_V_per_m2": 0.041, "asymmetry": 0.78, "isotope": "2H", "quadrupole_coupling_size_MHz": 0.0028, "highest_NQR_line_MHz": 0.0027}, "H3": {"Vzz_1e21_V_per_m2": -0.059, "asymmetry": 0.31, "isotope": "2H", "quadrupole_coupling_size_MHz": 0.0041, "highest_NQR_line_MHz": 0.0034}, "H4": {"Vzz_1e21_V_per_m2": 0.022, "asymmetry": 0.97, "isotope": "2H", "quadrupole_coupling_size_MHz": 0.0016, "highest_NQR_line_MHz": 0.0015}, "Cl1": {"Vzz_1e21_V_per_m2": 1.11, "asymmetry": 0.0, "Vzz_axis": "along c", "isotope": "35Cl", "quadrupole_coupling_size_MHz": 2.19, "highest_NQR_line_MHz": 1.09}, "Cl2": {"Vzz_1e21_V_per_m2": 1.41, "asymmetry": 0.0, "Vzz_axis": "along c", "isotope": "35Cl", "quadrupole_coupling_size_MHz": 2.78, "highest_NQR_line_MHz": 1.39}}}, "structure": {"cell": {"a": 9.296, "c": 3.664}, "sites": [["Ca", "1a", 0, 0, 0], ["Ca", "3j", 0.4112, 0.1054, 0], ["Ca", "3k", 0.1149, 0.7181, 0.5], ["H", "3j", 0.1174, 0.2752, 0], ["H", "3j", 0.4232, 0.3647, 0], ["H", "3k", 0.0476, 0.4386, 0.5], ["H", "3k", 0.2152, 0.1144, 0.5], ["Cl", "1c", "1/3", "2/3", 0], ["Cl", "1f", "2/3", "1/3", 0.5]], "relaxed_in": "r²SCAN", "starting_structure": "a calculated one from the Materials Project"}, "ground_state": {"method": "r²SCAN", "program": "dft", "energy_above_hull_meV_per_atom": 0, "magnetic_order": "none"}, "notes_on_the_results": {"notes": ["By Löwdin's projections, Cl1's p orbital along the axis of Vzz holds 1.82 electrons, and the two across it 1.82 each on average; Cl2's p orbital along the axis of Vzz holds 1.81 electrons, and the two across it 1.82 each on average. These counts move charge from anions to cations, so they compare only between sites with like neighbours, and to about 0.03 electron. In our tests an imbalance of under 0.2 electron followed the gradient poorly.", "Where the asymmetry is near 1, Vzz's sign and axis say little."]}, "run_times": {"this_property": ["r²SCAN single point with electric field gradients (21 atoms, 160 k-points): 12 s on 4 vCPUs (AMD EPYC).", "r²SCAN single point (21 atoms, 160 k-points): 19 s on 4 vCPUs (AMD EPYC).", "Together these used 2.1 vCPU-minutes."]}}